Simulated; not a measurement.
{"material": "amorphous Ge₂₃Te₄₀Se₃₇", "nominal_atomic_percent": {"Ge": 23.0, "Se": 37.0, "Te": 40.0}, "how_its_cells_were_made": "A learned potential (a NEP) cooled 6 melts of about 100 atoms (starting temperature 1200 K) at 0.7 K/ps, under 0.3 GPa, and another, PET-MAD, annealed them. VASP, in r²SCAN+rVV10 without spin, then relaxed each glass's atoms and volume at 0 K. The melts were cooled under a load, which was chosen to bring six trial glasses near their measured densities. So fast a quench leaves more disorder than a real glass has, and the composition may really crystallise or unmix.", "cell": "Number 6 of 6. One cell's values scatter about the glass's.", "atoms_in_the_cell": {"Ge": 23, "Se": 37, "Te": 40}, "structure": {"method": "A learned potential's quench, last relaxed in r²SCAN+rVV10 by our DFT code.", "cubic_cell_side_angstrom": 15.002, "positions_angstrom": {"Ge": [[4.73, 3.7, 4.79], [5.67, 13.93, 0.72], [12.36, 4.37, 1.73], [5.38, 13.81, 9.21], [7.78, 11.87, 2.55], [0.26, 5.23, 8.46], [1.55, 2.6, 6.2], [8.0, 5.23, 5.09], [13.74, 11.51, 1.97], [14.94, 2.2, 2.79], [2.54, 6.18, 11.01], [0.22, 5.85, 14.36], [8.65, 0.1, 12.9], [1.93, 8.29, 8.09], [12.26, 8.02, 2.87], [10.32, 2.39, 14.29], [4.2, 0.21, 6.05], [0.78, 8.94, 2.75], [0.71, 9.29, 0.27], [9.96, 2.38, 5.81], [8.97, 8.66, 4.34], [2.7, 14.77, 10.69], [3.31, 9.66, 5.7]], "Se": [[0.05, 10.91, 3.84], [4.71, 11.5, 5.14], [2.59, 4.93, 9.0], [4.59, 1.46, 4.07], [1.91, 8.43, 10.48], [14.97, 11.53, 14.93], [3.17, 12.9, 9.25], [8.41, 1.25, 4.44], [10.31, 4.68, 5.28], [6.49, 13.85, 2.93], [7.74, 4.56, 2.84], [11.14, 6.4, 1.51], [1.49, 10.39, 7.04], [11.86, 10.05, 1.67], [4.17, 7.95, 7.21], [14.38, 7.12, 3.34], [11.16, 4.06, 12.82], [6.21, 14.53, 7.06], [0.87, 1.15, 9.95], [3.15, 1.63, 7.66], [14.56, 3.27, 7.28], [7.51, 7.45, 5.77], [13.46, 3.82, 3.77], [8.21, 0.43, 10.68], [10.95, 0.14, 13.62], [11.85, 1.01, 5.34], [3.98, 12.25, 0.66], [7.02, 12.18, 9.68], [14.03, 7.89, 14.28], [10.68, 2.7, 1.6], [6.42, 4.04, 6.46], [2.56, 4.57, 5.34], [7.97, 2.03, 14.15], [13.85, 3.96, 14.91], [11.2, 8.14, 5.0], [0.2, 7.09, 7.01], [10.41, 12.14, 10.94]], "Te": [[6.32, 6.42, 10.1], [11.17, 8.92, 9.49], [14.06, 13.38, 7.54], [2.23, 0.98, 0.13], [1.7, 13.75, 12.9], [11.4, 6.35, 8.52], [13.38, 5.43, 10.27], [3.03, 8.11, 3.62], [9.94, 13.64, 8.97], [8.69, 8.66, 13.27], [6.77, 9.09, 10.57], [14.65, 12.12, 9.9], [14.56, 0.91, 12.11], [2.51, 6.22, 0.55], [4.78, 5.87, 12.3], [8.4, 11.13, 4.98], [8.56, 8.35, 1.78], [12.66, 13.8, 2.63], [3.94, 11.96, 13.12], [9.03, 4.86, 11.6], [11.23, 8.54, 12.2], [2.93, 8.67, 14.13], [0.86, 4.57, 12.19], [11.69, 12.15, 6.98], [8.05, 6.01, 13.87], [2.84, 13.26, 4.89], [13.87, 0.62, 0.95], [5.29, 5.11, 2.68], [7.57, 12.85, 14.04], [9.63, 12.86, 0.92], [9.53, 2.37, 8.39], [2.12, 3.25, 1.9], [11.65, 0.85, 9.33], [0.55, 0.63, 4.79], [6.34, 9.97, 1.51], [4.94, 1.29, 14.92], [9.99, 14.23, 5.23], [5.67, 10.34, 8.3], [12.88, 13.55, 11.44], [5.13, 0.71, 10.95]]}}, "density": {"method": "The volume that VASP's r²SCAN+rVV10 gave after the learned potential's quench.", "known_error": "It was about 4% under the measured density in 32 chalcogenide glasses and films.", "g_per_cm3": 4.77}, "thermal_conductivity": {"method": "Calculated by the harmonic theory of Allen and Feldman, in r²SCAN+rVV10 without spin, by our plane-wave PAW DFT code. That relaxed the cell's atoms again at its volume, to 0.003 eV/Å, and found its force constants by perturbation theory, at 300 eV and Γ. They were interpolated to 4×4×4 wavevectors, with the long-ranged forces of the Born charges. A mode's diffusivity sums its couplings to the others by the heat flux, and we gave that sum's delta function a Gaussian's standard deviation of 0.33 meV, which is four spacings of the lower half of the modes. The modes have Bose–Einstein statistics, and the structure is frozen at every temperature. Anharmonicity, the long free paths of sound waves, any electrons' heat and a film's interfaces are left out.", "known_error": "It usually reads low, and it failed its check on changes. For about 35 chalcogenide glasses and films at room temperature, it gave a median of about 0.75 of the measured value, and 0.6 to 1.15 for eight in ten. Most bulk selenides read about 0.7, as did Ge₂Sb₂Te₅, the best-measured film, while one laboratory's films and two Te-rich glasses mostly read high. It followed the changes among bulk Ge–Ga–Se glasses, but among like tellurides it did worse than assuming none. Other temperatures are unchecked, and many such glasses soften or crystallise below 600 K.", "at_300_k_w_per_m_k": 0.114, "along_x_y_and_z_at_300_k_w_per_m_k": [0.115, 0.122, 0.105], "by_temperature_w_per_m_k": {"100 K": 0.105, "150 K": 0.11, "200 K": 0.112, "250 K": 0.113, "300 K": 0.114, "400 K": 0.115, "500 K": 0.115, "600 K": 0.115}}, "dielectric_response": {"method": "Perturbation theory in r²SCAN+rVV10 by our DFT code, on one shifted k-point, with the ions' part from the harmonic modes at Γ. One soft mode can dominate that part in a cell.", "known_error": "These weren't checked against measurements, and defect levels in a quenched cell's gap can inflate them. In 99 chalcogenide cells the electronic constant was a median 6% above that of a method in VASP, and the static one 9%. In this cell, the program warned that the k-points may be too few for this response.", "electronic_dielectric_constant": 9.46, "static_dielectric_constant": 14.6, "mean_born_charges_e": {"Ge": 2.36, "Se": -1.41, "Te": -0.05}}, "run_times": ["r²SCAN+rVV10 relaxation, perturbation theory with a field and Allen–Feldman sums in our DFT code (100 atoms): 3,326 s on 16 vCPUs (AMD EPYC)."]}